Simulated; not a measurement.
{"material": "amorphous SiO₂/largely crystalline HfO₂ with an oxide layer of 75% Be and 25% Y", "family": "dipole layers between amorphous silica and largely crystalline hafnia", "design": {"dopant": "Be", "codopant": "Y", "share": 25}, "added_cations_1e14_per_cm2": {"Be": 5.44, "Y": 1.81}, "method": "Learned potentials made this structure. NEP89 quenched the two films, and PET-MAD relaxed them, and then, with every mass set to 25 u, melted the middle of the stack at 5000 K, held it at 3200 K for 4.5 ps, cooled it to 1400 K in 9 ps and then to 100 K, and relaxed it. r²SCAN at 500 eV (PAW, Γ point, dipole correction) then relaxed it for up to 12 steps, towards 0.12 eV/Å. Atoms tagged 0 stayed where the potentials put them, and those tagged 2 moved as one body. The undoped stacks' and crystalline oxides' values were calculated beforehand in the DFT code, with the same PAW files. A threshold shift is the vacuum step of a blank, which is the same stack with a layer of HfO₂, less this stack's.", "check_against_measurements": "This method missed its check: for six elements, differences between mean shifts were 0.32 V off, where 0.25 was allowed and predicting no change gives 0.44. That supports a large change's direction, and not its size. The other quantities are unchecked. No measured shift was compared for Be. Measured with Y alone, in other stacks: −0.14 V for 0.1 nm of its oxide, and −0.22 V for 0.7 nm (Zheng et al., IEEE Transactions on Electron Devices, 2022).", "limits": "There is no silicon channel, gate metal or fixed charge, and the layer was put at the interface by hand. The potentials have no explicit long-range electrostatics. PET-MAD's energies favour large dipoles more than r²SCAN's do, so it probably exaggerates differences between layers. The slab's free faces can set its gap. The melt's height is fixed by an assumed volume for each oxide, which the added thickness mostly repeats.", "note": "This is one small glass. Its step scatters from glass to glass by 0.6 to 1.2 V, depending on the layer, so only the mean of many is a prediction. A state's shares are as the DFT code divides it among the atoms, and another division would give other shares.", "zero_of_the_shifts": "The blank only adds HfO₂ to HfO₂, which should shift nothing, yet its vacuum step lies 0.26 ± 0.05 V from that of the stack with no layer, for an unknown cause. So the zero of these shifts is unsure by about that much, and those from the blank were mostly more negative than the measured ones. This layer's mean shift is negative from the blank and positive from the stack with no layer, so the calculation doesn't show which way it moves a threshold.", "threshold_shift_of_all_cells_V": {"mean": -0.084, "standard_error": 0.073, "cells": 128, "mean_from_the_stack_with_no_layer": 0.18}, "r2SCAN": {"vacuum_step_hafnia_less_silica_eV": -2.453, "slab_gap_eV": 3.272, "highest_filled_state_shares": {"O": 0.94, "Si": 0.02, "Hf": 0.01, "Be": 0.03, "Y": 0.01}, "lowest_empty_state_shares": {"O": 0.4, "Si": 0.0, "Hf": 0.6, "Be": 0.0, "Y": 0.0}, "threshold_shift_V": 1.064, "largest_force_left_eV_per_angstrom": 0.077, "dopants": {"Be": {"effective_coordination_number": 3.18, "oxygen_bond_angstrom": 1.578, "share_of_its_oxygens_on_Si": 0.59, "share_of_its_oxygens_on_Hf": 0.53}, "Y": {"effective_coordination_number": 5.61, "oxygen_bond_angstrom": 2.296, "share_of_its_oxygens_on_Si": 0.54, "share_of_its_oxygens_on_Hf": 0.54}}, "Si_O_Si_bridges": 40, "oxygens_on_one_Si": 16, "O_O_bonds": 0}, "structure_from_the_learned_potentials": {"cell_angstrom": [10.5, 10.5, 28.0], "elements": "O O O Si O O Si Si O O O O O O Si O O Si Si O O O Si O O Si Si Si Si O O O Si Si O O O O O O O O O Si O Si O O O O O O Si Si Si O Si O Si O Si O O Si O Si Si O O O O O O O Hf O O O Hf O O O Hf O O O O Hf Hf Hf O Hf Hf Hf O Hf Hf O Hf O Hf Hf O O O Hf Hf O O O O O Hf O O O Hf O O O Hf Hf O Hf O Hf Hf O O O O O O O O O Hf O O O O O O O O Be O O Y Be Be Y O Be O Be Be O O O O", "tags": "00101011101100111000011000001111010101111000110011001100011111110000110021212221121112122211212111211121221221111212221222212111111222112222121211111111111111111", "positions_angstrom": [[1.993, 1.491, 8.992], [4.124, 2.274, 7.595], [2.38, 7.462, 11.796], [9.264, 4.665, 6.071], [7.918, 1.196, 10.05], [5.684, 2.677, 5.564], [4.744, 9.804, 9.633], [2.667, 3.44, 11.209], [9.171, 3.76, 9.76], [8.797, 4.752, 7.626], [7.525, 7.692, 11.793], [2.773, 4.767, 12.103], [2.145, 7.383, 8.055], [10.11, 0.345, 8.748], [6.39, 4.708, 11.176], [0.92, 1.912, 13.269], [3.58, 3.462, 9.857], [0.971, 0.713, 7.985], [4.201, 2.12, 5.989], [4.209, 0.537, 5.627], [8.827, 8.846, 6.08], [1.147, 3.307, 10.618], [8.678, 10.47, 9.337], [0.707, 1.694, 6.702], [6.186, 9.282, 6.06], [2.077, 8.446, 6.823], [9.853, 7.606, 6.39], [4.667, 9.713, 6.448], [2.149, 0.998, 12.804], [5.136, 7.769, 12.698], [6.249, 2.467, 14.54], [6.656, 4.167, 9.623], [0.854, 7.152, 9.02], [7.829, 2.653, 14.927], [7.365, 2.613, 7.694], [5.399, 4.332, 12.513], [4.688, 10.034, 8.037], [3.297, 9.415, 10.18], [0.598, 5.744, 9.771], [0.878, 8.422, 10.042], [1.708, 10.126, 12.045], [10.065, 7.369, 8.017], [2.804, 2.816, 5.416], [7.881, 3.848, 8.612], [5.328, 0.636, 10.331], [6.697, 1.038, 11.107], [1.689, 9.894, 7.427], [1.978, 3.761, 7.693], [8.776, 2.55, 13.631], [5.619, 6.105, 10.735], [3.549, 8.567, 6.147], [7.71, 10.076, 8.084], [2.075, 8.839, 11.073], [10.449, 4.417, 10.523], [2.926, 2.761, 8.562], [8.186, 3.61, 5.398], [1.425, 3.113, 6.308], [5.757, 8.608, 10.074], [8.24, 9.191, 12.016], [8.923, 9.414, 10.56], [5.878, 7.579, 11.308], [8.223, 1.48, 16.007], [6.521, 2.419, 11.826], [2.885, 10.069, 15.44], [9.304, 6.249, 5.654], [7.235, 2.443, 6.072], [7.643, 9.903, 6.473], [7.726, 0.898, 5.782], [7.733, 5.119, 11.949], [10.338, 4.788, 12.123], [0.268, 4.088, 5.737], [0.856, 7.983, 5.839], [8.064, 4.949, 22.55], [0.198, 5.292, 14.952], [1.52, 3.196, 22.174], [0.546, 7.801, 15.496], [8.061, 1.449, 22.545], [0.048, 10.197, 20.788], [9.434, 8.446, 21.075], [6.844, 1.418, 18.641], [2.988, 0.518, 14.161], [0.046, 3.198, 20.786], [4.843, 8.462, 17.016], [9.08, 8.99, 13.391], [1.358, 5.004, 17.907], [2.771, 10.204, 20.59], [3.926, 8.618, 18.827], [1.52, 10.197, 22.176], [1.52, 6.695, 22.17], [6.771, 6.696, 22.178], [6.213, 7.096, 17.477], [2.678, 3.223, 18.414], [4.186, 8.449, 21.072], [2.514, 10.397, 18.47], [2.814, 8.449, 22.542], [7.979, 10.176, 18.37], [7.908, 6.623, 18.506], [8.75, 8.412, 18.994], [6.767, 3.196, 22.174], [1.422, 8.478, 18.078], [7.655, 3.286, 18.578], [10.075, 4.707, 16.796], [0.371, 1.448, 22.602], [8.011, 6.61, 14.209], [2.814, 4.946, 22.54], [9.434, 1.447, 21.074], [10.183, 1.328, 16.809], [5.623, 8.45, 22.602], [5.296, 3.196, 20.784], [3.888, 3.375, 16.917], [1.432, 1.582, 18.103], [3.761, 0.082, 16.796], [10.441, 3.552, 13.73], [2.773, 6.698, 20.586], [2.339, 6.278, 14.004], [5.299, 6.698, 20.788], [4.182, 1.446, 21.074], [0.373, 4.95, 22.6], [3.671, 8.668, 15.327], [8.022, 10.197, 20.591], [6.769, 10.197, 22.174], [9.432, 4.947, 21.075], [8.065, 8.447, 22.548], [5.209, 5.069, 17.271], [0.373, 8.444, 22.601], [2.421, 6.678, 18.466], [9.126, 8.049, 15.182], [9.493, 0.867, 18.736], [3.687, 6.614, 16.989], [5.809, 5.507, 15.346], [9.176, 5.071, 18.913], [8.021, 6.697, 20.592], [0.049, 6.696, 20.78], [5.622, 4.947, 22.599], [8.922, 6.538, 16.732], [6.577, 5.038, 18.855], [4.185, 4.947, 21.07], [5.62, 1.446, 22.601], [2.767, 3.192, 20.587], [2.813, 1.448, 22.55], [6.408, 3.435, 17.047], [8.018, 3.2, 20.59], [1.409, 10.22, 16.195], [5.3, 10.198, 20.782], [9.414, 3.032, 17.699], [7.353, 5.458, 15.056], [8.248, 4.201, 15.444], [6.376, 9.801, 17.069], [5.533, 1.527, 16.816], [0.609, 8.894, 16.71], [5.924, 2.979, 13.075], [4.425, 6.013, 13.644], [3.849, 1.466, 18.962], [1.154, 6.489, 14.842], [3.098, 2.047, 11.988], [7.939, 6.393, 12.672], [2.096, 6.134, 12.449], [9.451, 9.573, 16.634], [7.109, 10.34, 12.168], [3.793, 4.982, 18.985], [0.338, 2.924, 15.763]]}, "structure_after_r2SCAN": {"cell_angstrom": [10.5, 10.5, 28.0], "elements": "O O O Si O O Si Si O O O O O O Si O O Si Si O O O Si O O Si Si Si Si O O O Si Si O O O O O O O O O Si O Si O O O O O O Si Si Si O Si O Si O Si O O Si O Si Si O O O O O O O Hf O O O Hf O O O Hf O O O O Hf Hf Hf O Hf Hf Hf O Hf Hf O Hf O Hf Hf O O O Hf Hf O O O O O Hf O O O Hf O O O Hf Hf O Hf O Hf Hf O O O O O O O O O Hf O O O O O O O O Be O O Y Be Be Y O Be O Be Be O O O O", "tags": "00101011101100111000011000001111010101111000110011001100011111110000110021212221121112122211212111211121221221111212221222212111111222112222121211111111111111111", "positions_angstrom": [[1.993, 1.491, 8.992], [4.124, 2.274, 7.595], [2.114, 7.409, 11.979], [9.264, 4.665, 6.071], [7.838, 1.246, 9.999], [5.684, 2.677, 5.564], [4.645, 9.82, 9.619], [2.533, 3.464, 11.173], [9.107, 3.791, 9.799], [8.797, 4.752, 7.626], [7.35, 7.754, 11.716], [2.524, 4.836, 11.977], [2.145, 7.383, 8.055], [10.11, 0.345, 8.748], [6.229, 4.764, 11.057], [0.63, 1.962, 13.109], [3.512, 3.474, 9.878], [0.971, 0.713, 7.985], [4.201, 2.12, 5.989], [4.209, 0.537, 5.627], [8.827, 8.846, 6.08], [1.019, 3.267, 10.589], [8.651, 10.514, 9.326], [0.707, 1.694, 6.702], [6.186, 9.282, 6.06], [2.077, 8.446, 6.823], [9.853, 7.606, 6.39], [4.667, 9.713, 6.448], [1.92, 1.074, 12.752], [4.888, 7.869, 12.474], [5.686, 2.44, 14.171], [6.613, 4.24, 9.526], [0.854, 7.152, 9.02], [7.242, 2.689, 14.625], [7.365, 2.613, 7.694], [5.099, 4.461, 12.29], [4.688, 10.034, 8.037], [3.263, 9.295, 10.258], [0.638, 5.704, 9.683], [0.836, 8.387, 10.07], [1.61, 10.15, 12.028], [10.065, 7.369, 8.017], [2.804, 2.816, 5.416], [7.881, 3.848, 8.612], [5.16, 0.696, 10.285], [6.555, 1.134, 10.989], [1.689, 9.894, 7.427], [1.978, 3.761, 7.693], [8.361, 2.613, 13.456], [5.533, 6.183, 10.545], [3.549, 8.567, 6.147], [7.71, 10.076, 8.084], [1.994, 8.786, 11.15], [10.42, 4.458, 10.456], [2.926, 2.761, 8.562], [8.186, 3.61, 5.398], [1.425, 3.113, 6.308], [5.757, 8.702, 9.97], [8.034, 9.262, 11.962], [8.856, 9.487, 10.586], [5.742, 7.637, 11.164], [7.496, 1.458, 15.692], [6.306, 2.564, 11.612], [2.299, 10.048, 15.285], [9.304, 6.249, 5.654], [7.235, 2.443, 6.072], [7.643, 9.903, 6.473], [7.726, 0.898, 5.782], [7.543, 5.155, 11.92], [10.381, 4.996, 12.045], [0.268, 4.088, 5.737], [0.856, 7.983, 5.839], [7.154, 4.901, 22.338], [-0.569, 5.289, 14.796], [0.61, 3.148, 21.962], [-0.118, 7.722, 15.436], [7.152, 1.402, 22.333], [-0.862, 10.15, 20.576], [8.525, 8.399, 20.863], [5.932, 1.298, 18.269], [2.657, 0.67, 14.193], [-0.864, 3.151, 20.574], [4.102, 8.381, 16.827], [8.754, 9.028, 13.392], [0.534, 4.988, 17.698], [1.861, 10.156, 20.378], [3.165, 8.558, 18.645], [0.61, 10.15, 21.964], [0.611, 6.648, 21.958], [5.861, 6.649, 21.966], [5.41, 6.999, 17.301], [1.868, 3.166, 18.168], [3.277, 8.401, 20.86], [1.779, 10.355, 18.269], [1.905, 8.401, 22.33], [7.165, 10.125, 18.154], [7.071, 6.536, 18.32], [7.891, 8.356, 18.791], [5.857, 3.149, 21.962], [0.679, 8.481, 17.918], [6.786, 3.143, 18.323], [9.26, 4.727, 16.613], [-0.538, 1.4, 22.39], [7.333, 6.694, 14.137], [1.905, 4.899, 22.328], [8.524, 1.4, 20.862], [9.4, 1.337, 16.661], [4.713, 8.403, 22.39], [4.386, 3.148, 20.572], [3.054, 3.33, 16.665], [0.601, 1.49, 17.901], [3.144, -0.024, 16.684], [10.053, 3.54, 13.622], [1.863, 6.651, 20.374], [1.673, 6.02, 13.963], [4.389, 6.651, 20.576], [3.272, 1.399, 20.862], [-0.536, 4.902, 22.388], [3.036, 8.635, 15.068], [7.112, 10.15, 20.379], [5.86, 10.15, 21.962], [8.522, 4.9, 20.863], [7.155, 8.4, 22.336], [4.397, 4.97, 16.968], [-0.536, 8.397, 22.389], [1.629, 6.626, 18.24], [8.468, 8.073, 15.131], [8.546, 0.976, 18.596], [2.895, 6.589, 16.779], [5.05, 5.53, 15.11], [8.326, 4.99, 18.735], [7.111, 6.65, 20.38], [-0.861, 6.649, 20.568], [4.712, 4.899, 22.387], [8.196, 6.542, 16.626], [5.742, 4.904, 18.571], [3.276, 4.899, 20.858], [4.711, 1.399, 22.389], [1.858, 3.145, 20.375], [1.903, 1.401, 22.338], [5.601, 3.333, 16.734], [7.108, 3.153, 20.378], [0.802, 10.163, 15.94], [4.391, 10.151, 20.57], [8.552, 3.033, 17.399], [6.586, 5.479, 14.82], [7.476, 4.227, 15.217], [5.737, 9.644, 16.722], [4.941, 1.404, 16.216], [-0.005, 8.892, 16.53], [5.428, 3.036, 12.746], [3.785, 6.212, 13.273], [2.96, 1.46, 18.8], [0.491, 6.416, 14.742], [2.954, 2.118, 12.036], [7.589, 6.452, 12.631], [1.372, 5.899, 12.398], [8.817, 9.646, 16.526], [6.941, 10.454, 12.086], [2.951, 4.924, 18.76], [-0.325, 2.892, 15.601]]}, "run_times": ["melt and quench of 2 cells with the learned potential PET-MAD, 64 runs (161 atoms): 2,073 to 7,025 s each on 4 vCPUs (AMD EPYC, Intel Xeon).", "r²SCAN relaxation, 128 runs (161 atoms): 112 to 794 s each on 16 vCPUs (AMD EPYC, Intel Xeon).", "HSE06 single point, 4 runs (161 atoms): 350 to 705 s each on 16 vCPUs (AMD EPYC, Intel Xeon)."]}